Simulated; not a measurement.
{"defect": "a dangling bond on N, backed by two Si", "passivant": "O in place of the N", "place": "0.4 Å into the amorphous Si₂N₂O from interface 1, Si(001) under Si₂N₂O", "stack": "Si₂N₂O on Si(001)", "series": ["one dangling bond's passivants (at H174, a dangling bond on N, backed by two Si) in a stack of Si₂N₂O on Si(001), by the passivant", "O in place of the N on the dangling bonds in a stack of Si₂N₂O on Si(001)"], "model": "The clean cell has 244 atoms and is 11.5 × 11.5 Å in the plane. It repeats 18 Å of Si and 10 Å of amorphous Si₂N₂O, with no vacuum. In the plane the Si has r²SCAN's lattice constant (a = 5.444 Å). The film is one small, fully bonded network of about 2.9 g/cm³, which stands in for the glass. The channel's atoms with one, two and three bonds to O or N number 2, 6 and 1 at interface 1, and 2, 6 and 1 at interface 2. The cell is one of 48 networks that were annealed by switching bonds under a model of springs, with eight H atoms on chosen sorts of site. The learned potential PET-MAD relaxed the lowest, and r²SCAN chose among eight for a low energy, a clean gap, a small field in the channel and a usual density. The first choice broke bonds as it aged, and this is a later one. The cell was aged until 47 anneals and pushes with PET-MAD proposed nothing that r²SCAN put 0.01 eV lower. r²SCAN then relaxed its atoms and its period. A real interface has many local structures, and this is only one.", "method": "Plane-wave PAW DFT in our DFT code, with waves that fade out about a cutoff of 510 eV and end at 561, the one k-point (¼, ¼, ¼) and 0.01 eV of Gaussian smearing. The meta-GGA r²SCAN and the screened hybrid HSE06 each relaxed all the atoms, at a fixed lattice. The learned potential PET-MAD, which knows no charge, relaxed 11 starts of the bare defect and 15 with the passivant, and proposed their forms. Rough neutral single points, and then the relaxed states' orbitals, suggested which charges could be stable with the Fermi level between about -1.5 and 2.7 eV on HSE06's scale below. No charge past ±4 was tried, nor past ±2 in a cell that differs from the clean one only by an O atom or an added H. r²SCAN relaxed the likeliest forms, and any that were built by rule, with the charge +1, 0 or −1 when bare and +2, +1 or 0 with the passivant. HSE06 relaxed the lowest of them, and further starts. Each charge's lowest state was then solved again with a free spin and a search for lower electronic states. A charge counts only if it stays at the defect, and its periodic images are removed by this study's own solution of Komsa and Pasquarello's model for layered dielectrics. The single points are only of the charges that HSE06 holds. So small a cell can't show a shallow level. A layer's band edges are calculated apart, in the same functional on a k-mesh, and lined up by the potential at its inner atoms. They are the bulk material's, and lack a thin layer's confinement, though a monolayer's are those of the lone sheet. A crystal's have r²SCAN's shift from spin–orbit coupling, which nothing else has, and a glass's lie in the tails of its bands. No energy has vibrations or temperature.", "known_errors": "Against 10 measured activation energies of H₂'s reaction with dangling bonds and of the H's loss, with zero-point terms, HSE06 was 0.35 eV off on average (16% of their size). That missed our marks, but beat predicting no change between like cases. The others' mean misses were: HISS 0.36 eV (17%), r²SCAN 0.39 eV (18%). At the Si and Ge of a channel, its barriers counted from H₂ in the gas were on average 0.33 eV too low (21%), and its energies to free an H atom 0.48 eV too high (18%). Some of the measured barriers count from H₂ dissolved in the oxide, which could move that first error by 0.1 eV (6%) either way. Those are all in Si, SiGe, SiC or SiO₂, and no other material's, passivant's or step's energy was checked. r²SCAN's anharmonic X–H stretches were on average 2.6% from 12 measured ones, some of them on free surfaces. That failed our check, as it did no better between like cases than predicting no change. Against 10 measured levels of dangling bonds at Si and SiC under SiO₂, HSE06 was 0.58 eV off on average (28% of the gap). That failed our check, as it did no better between like cases than predicting no change. On Si its +1/0 levels were on average 0.31 eV too low (28%), and its 0/−1 levels 0.13 eV too high (12%). On SiC those of a C adatom over a second-layer C, which may not be the measured centre, were 2.01 eV too high (62%). Against 46 measured levels of main-group defects in bulk crystals, placed in the middle of such stacks' channels, HSE06 gave a value for 43, and was 0.13 eV off on average (7% of the gap). That missed our marks, but beat predicting no change between like cases. Against 24 measured levels of transition metals placed likewise, HSE06 was 0.18 eV off on average (13% of the gap). That passed our check. Against 9 measured levels in insulators, which are less surely assigned, HSE06 gave a value for 7, and was 0.54 eV off on average (8% of the insulator's calculated gap), mostly too low. That missed our marks, but beat predicting no change between like cases. Against 36 measured valence offsets at insulators, HSE06 was 0.73 eV off on average (36% of their size), mostly too low. That missed our marks, but beat predicting no change between like cases. HSE06's isotropic hyperfine couplings were a median of 22% from 9 measured ones. That missed our marks, but beat predicting no change between like cases. A 4×4 k-mesh moved r²SCAN's formation energies of seven defects by up to 0.03 eV (about 1%) in a stack on Si that is 12 Å wide, and a Si vacancy's by 0.18 eV (about 5%) in one of 11 Å. The search for forms had one round unless the method says two, and it can miss a lower one, above all in a glass. After one round, a harder search put some charge over 0.1 eV lower in r²SCAN in 18 of 70 random defects, by 0.55 eV on average (19% of those formation energies) and up to 1.3. After two, a third round did so in 8 of 50 others, by 0.47 eV on average (23% of those formation energies) and up to 1.0. A state with fewer than two unpaired electrons had our DFT code's light search for lower electronic states, and its standard one lowered none of 180 such states. In 139 defects, VASP's r²SCAN levels on the same structures differed by 0.02 eV on average (0.8% of the first layer's HSE06 gap). In 73 cases drawn at random, a wider search from another seed found a passivated form over 0.1 eV lower in r²SCAN for 21, by up to 3.44 eV (74% of its binding energy). In 69 cases, VASP's r²SCAN binding energy on the same structures differed by 0.03 eV on average (0.5%).", "notes": ["Where a charge has rebonded, that goes into its binding and reaction energies too.", "At a level outside the gap of Si, one of the two charges would in time give its carrier to those bands. It stays at the defect here, since this thin cell's gap is wider or its own atoms hold it.", "Bare: In HSE06's charge 0 every held start rebonded, so that the defect left the site at which it was made, or spread into the glass. A level to a charge that stayed includes that rearrangement, which needn't be undone when the carrier returns.", "Bare: In r²SCAN charge −1 lies 0.29 eV lower, by its relaxation alone, once the defect has moved to a site nearby, which isn't counted here.", "Bare: The defect may have further levels in its own layer's wider gap, since a charge whose orbital lies in the bands of Si can't be kept on it here.", "With the passivant: In HSE06's charge +2 and +1 every held start rebonded, so that the defect left the site at which it was made, or spread into the glass. A level to a charge that stayed includes that rearrangement, which needn't be undone when the carrier returns.", "With the passivant: The defect may have further levels in its own layer's wider gap, since a charge whose orbital lies in the bands of Si can't be kept on it here."], "conventions": "Edges, levels and orbitals count from each functional's own valence edge of Si, where that layer comes nearest to the bare defect. A built-in field makes that edge vary with depth, which moves any energy that changes the charge. A binding energy is what it takes to remove the passivant, and a reaction energy is negative where passivation gives energy off. An energy at an edge or at mid-gap has the Fermi level there in Si, and each defect in its lowest held charge. Atoms keep their numbers in the clean stack, added ones follow those, and z runs across the layers. Each near atom is at its periodic image nearest the defect, so a bond may cross the cell's edge. An IAO charge is an atom's charge in our DFT code's intrinsic atomic orbitals.", "band_edges_eV": {"HSE06": {"Si": {"valence": 0.0, "conduction": 1.13}, "amorphous Si₂N₂O": {"valence": -1.52, "conduction": 3.49}}, "HISS": {"Si": {"valence": 0.0, "conduction": 1.41}, "amorphous Si₂N₂O": {"valence": -1.81, "conduction": 4.07}}, "TASK": {"Si": {"valence": 0.0, "conduction": 1.0}, "amorphous Si₂N₂O": {"valence": -1.41, "conduction": 3.89}}, "r²SCAN": {"Si": {"valence": 0.0, "conduction": 0.76}, "amorphous Si₂N₂O": {"valence": -1.15, "conduction": 2.92}}, "G₀W₀ from HSE06, in the bulk crystal, on HSE06's scale, with no like correction to the defect's levels": {"known_error": "G₀W₀'s edges aren't shown to be better than the hybrids'. It has no vertex terms or vibrations, its gap of Si is 1.41 eV, or 26% over the 1.12 measured at room temperature, and a start from r²SCAN made seven crystals' gaps 6 to 15% narrower.", "Si": {"valence": -0.55, "conduction": 0.86}}}, "reaction_energy_at_mid-gap_eV": {"exchanging atoms with O₂ molecules and N₂ molecules": {"HSE06": -3.19, "HISS": -3.29, "r²SCAN": -3.16}}, "effect on the gap of Si": {"bare, it has a deep level in the gap, with a charge that has rebonded; with the passivant, it is neutral across the gap": ["HSE06", "HISS", "TASK", "r²SCAN"]}, "lowest_held_charges_as_the_Fermi_level_rises_through_that_gap": {"bare": {"HSE06": ["+1", "0"], "HISS": ["+1", "0"], "TASK": ["+1", "0"], "r²SCAN": ["+1", "0"]}, "passivated": {"HSE06": ["0"], "HISS": ["0"], "TASK": ["0"], "r²SCAN": ["0"]}}, "charge_transition_levels_eV": {"bare": {"+1/0": {"HSE06": 0.61, "HISS": 0.73, "TASK": 0.33, "r²SCAN": 0.27}, "0/−1": {"HSE06": 1.6, "HISS": 1.94, "TASK": 1.31, "r²SCAN": 1.33}}, "passivated": {"+2/+1, which are never the lowest together in HSE06": {"HSE06": 0.5, "HISS": 0.68, "TASK": 0.31, "r²SCAN": 0.26}, "+2/0": {"HSE06": -0.34, "HISS": -0.25, "TASK": -0.75, "r²SCAN": -0.61}, "+1/0, which are never the lowest together in HSE06": {"HSE06": -1.17, "HISS": -1.18, "TASK": -1.82, "r²SCAN": -1.47}}}, "agreement_of_the_functionals": {"all_give_the_reaction_with_the_elements_one_sign": true}, "bare_at_mid-gap_in_HSE06": [{"charge": "+1", "net_spin_moment_mu_B": 0, "atoms": [{"atom": "N173", "bonds_angstrom": {"Si118": 1.673, "Si207": 1.767, "Si116": 1.803}, "bond_angles_degrees": [92.4, 97.9, 128.3], "iao_charge": -1.07, "iao_charge_in_the_clean_stack": -1.02}], "new_bonds_angstrom": {"Si116–N173": 1.8}, "largest_move_of_a_host_atom_angstrom": {"within 5 Å": 0.72, "beyond": 0.24}, "included_correction_for_periodic_images_eV": 0.08}], "passivated_in_HSE06": [{"charge": "+2", "net_spin_moment_mu_B": 0, "atoms": [{"atom": "O245", "bonds_angstrom": {"Si118": 1.616, "Si116": 1.677}, "bond_angles_degrees": [103.6], "iao_charge": -0.87}], "new_bonds_angstrom": {"Si116–O245": 1.68, "Si118–O245": 1.62, "N165–Si207": 1.9}, "largest_move_of_a_host_atom_angstrom": {"within 5 Å": 1.04, "beyond": 0.24}, "included_correction_for_periodic_images_eV": 0.34}, {"charge": "+1", "net_spin_moment_mu_B": 1, "atoms": [{"atom": "O245", "bonds_angstrom": {"Si118": 1.645, "Si116": 1.657}, "bond_angles_degrees": [101.6], "iao_charge": -0.89}], "new_bonds_angstrom": {"Si116–O245": 1.66, "Si118–O245": 1.65, "N165–Si207": 1.91}, "largest_move_of_a_host_atom_angstrom": {"within 5 Å": 1.05, "beyond": 0.27}, "hirshfeld_spins": {"Si118": 0.22, "Si116": 0.11, "Si91": 0.08, "Si115": 0.08}, "hyperfine_couplings_MHz": [{"atom": "Si118", "isotope": "Si-29", "isotropic": -293.1, "principal_values": [-355.9, -263.7, -259.8]}, {"atom": "Si91", "isotope": "Si-29", "isotropic": -181.6, "principal_values": [-203.5, -171.6, -169.8]}, {"atom": "Si116", "isotope": "Si-29", "isotropic": -148.9, "principal_values": [-176.4, -135.6, -134.7]}, {"atom": "Si115", "isotope": "Si-29", "isotropic": -127.7, "principal_values": [-146.4, -119.5, -117.4]}], "localised_orbitals": [{"eV": 0.31, "spin": "up", "filling": 1.0, "share_on_the_near_atoms": 0.56, "largest_shares": {"Si118": 0.18, "Si116": 0.1, "Si91": 0.09, "Si101": 0.09}}], "included_correction_for_periodic_images_eV": 0.08}, {"charge": "0", "net_spin_moment_mu_B": 0, "atoms": [{"atom": "O245", "bonds_angstrom": {"Si207": 1.656, "Si118": 1.676}, "bond_angles_degrees": [116.2], "iao_charge": -0.9}], "new_bonds_angstrom": {"Si118–O245": 1.68, "Si207–O245": 1.66}, "largest_move_of_a_host_atom_angstrom": {"within 5 Å": 0.06, "beyond": 0.07}, "included_correction_for_periodic_images_eV": 0.0, "near_atoms_angstrom": {"O245": [0.0, 0.0, 0.0], "Si207": [0.0, 1.61, 0.39], "Si118": [1.43, -0.61, -0.62], "N131": [0.93, 1.55, 1.84], "N156": [0.8, 2.36, -1.04], "Si116": [1.25, 1.0, -2.19], "O221": [-1.48, 2.14, 0.81], "O231": [-2.0, -0.75, 1.73], "N138": [2.69, -0.19, 0.55], "O227": [-2.91, 0.03, -0.68], "Si210": [-2.74, -1.25, 0.33], "Si180": [2.55, 1.17, 1.63], "N137": [-1.96, -2.54, -0.48], "Si111": [-2.64, 0.95, -2.05], "Si107": [-0.7, 0.53, -3.38], "Si115": [1.39, -2.79, -1.77], "Si206": [-2.38, 0.21, 2.99]}}], "run_times": ["r²SCAN relaxation in our DFT code, 6 runs (243 to 244 atoms): 43 to 376 s each on 16 vCPUs (AMD EPYC, Intel Xeon).", "search of the defect's forms with the learned potential PET-MAD, 2 runs (243 atoms): 163 to 220 s each on 16 vCPUs (AMD EPYC).", "r²SCAN single point with a search for lower states in our DFT code, 4 runs (243 to 244 atoms): 87 to 178 s each on 16 vCPUs (AMD EPYC, Intel Xeon).", "r²SCAN rough single points on the proposed forms in our DFT code, 3 runs (243 atoms): 26 to 126 s each on 16 vCPUs (AMD EPYC, Intel Xeon).", "HSE06 relaxation in our DFT code, 4 runs (243 to 244 atoms): 251 to 1,434 s each on 16 vCPUs (AMD EPYC, Intel Xeon).", "HSE06 single point with a search for lower states in our DFT code (244 atoms): 364 s on 32 vCPUs (AMD EPYC).", "HSE06 single point with a search for lower states in our DFT code, 6 runs (243 atoms): 30 to 38 s each on one H100.", "HISS single point with a search for lower states in our DFT code, 6 runs (243 atoms): 44 to 57 s each on one H100.", "HISS single point with a search for lower states in our DFT code (244 atoms): 365 s on 32 vCPUs (AMD EPYC).", "TASK single point with a search for lower states in our DFT code, 6 runs (243 atoms): 11 to 18 s each on one H100.", "TASK single point with a search for lower states in our DFT code (244 atoms): 93 s on 16 vCPUs (AMD EPYC).", "r²SCAN relaxation in our DFT code, 9 runs (243 to 244 atoms): 11 to 25 s each on one H100.", "r²SCAN single point with a search for lower states in our DFT code, 3 runs (243 atoms): 11 to 14 s each on one H100.", "HSE06 relaxation in our DFT code, 3 runs (243 atoms): 16 to 30 s each on one H100."]}